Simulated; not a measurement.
{"stack_from_the_bottom_up": "Cu(001) | 4 atomic planes of TiN(001) | Cu(001)", "subject": "The electrical resistance and the adhesion of a thin crystalline layer between two conductors, as at the floor of a via in a chip's wiring.", "series": ["Conductors on both sides of 4 atomic planes of TiN(001) (what changes is the conductor, and with it the match of the lattices)"], "method": {"structure": "Plane-wave PAW r²SCAN in our DFT code, at 0 K, with a smooth cutoff centred on 510 eV and no spin–orbit coupling. The slab has 262 atoms and 85 Å², with vacuum beyond it and a dipole correction. Its crystals share one plane lattice, at which each bulk was relaxed along the normal. Each lead's outer planes keep that bulk's spacing, and the upper ones move as one block. The rest was relaxed with 10 k-points in the plane and 0.2 eV of Gaussian smearing, without spin.", "search": "The learned potentials PET-MAD-XS and PET-MAD proposed forms, in 405 relaxations and short anneals. Those varied each crystal's translation and twin, and the number of each lead's atoms at its face (by whole formula units), which come from or go to its bulk. 2 of 2 independent searches ended within 0.01 J/m² of PET-MAD's lowest. r²SCAN relaxed 7 forms, and the lowest that kept both leads' crystals whole is given. The faces, their terminations and orientation, and the repeat were chosen, and not searched. The interfaces were kept sharp, so mixing and reaction weren't tried.", "resistance": "Landauer transmission at zero bias between two semi-infinite perfect crystals, from plane-wave PAW DFT in our DFT code, in r²SCAN, PBEsol and LAK (the meta-GGA of Lebeda, Aschebrock and Kümmel), all on one structure. The junction's potential comes from a slab of 418 atoms, with about 15 Å or more of each crystal, k-points that span 38 Å or more, a Gaussian smearing of 0.1 eV and no search for lower electronic states. Each crystal's potential comes from a bulk run of its own. The plane waves fade out smoothly around 510 eV in r²SCAN, 480 eV in PBEsol and 570 eV in LAK. The conductance per area, G, is averaged over the electrons' energies at 300 K, with the atoms at rest, and is summed over 52 inequivalent k-points in r²SCAN, on a fixed mesh of 10×10. With G₁ and G₂ the perfect crystals' ballistic conductances, the specific resistance is 1/G − (1/G₁ + 1/G₂)/2, a formula that takes the arriving electrons' directions to be randomised. 1 fΩ m² is 10⁻¹⁵ Ω m².", "adhesion": "The work of adhesion parts two materials. A bare lead is left with a perfect, pure face, for which any atoms come from or go to its bulk, and a film stays on its other side. The stack has the same layers from both ends, so only its upper side was parted. Each half keeps the stack's plane lattice, and was shaken and relaxed by r²SCAN, with no search for reconstructions. The energies are single points with 24 k-points and 0.15 eV of smearing, extrapolated to none, each with a search for lower electronic states, which tries other magnetic orders in r²SCAN only. PBEsol and RPBE use r²SCAN's structures, scaled evenly to their own mean volume of the two leads."}, "checks_and_errors": {"resistance": "This method missed its lab check. On sharp joins of 27 pairs of elemental metals, the main method differed from the resistances measured in cold, mostly sputtered multilayers by a factor of 1.8 on average, with 16 too high, and several off by over threefold. A magnet counted by a quarter of the sum of its two spins' resistances. Without the 4 pairs that mix most in those samples the mean factor was 1.6. Where two pairs' measurements differ by over 75%, it ordered them rightly 83% of the time. Through a layer of h-BN it was many orders of magnitude under the one measurement, whose transferred sheet may not have been in clean contact. We found no usable measurement for a conducting liner, a residue or a compound's join. As a second code, SIESTA with TBtrans repeated 88 of our smaller junctions in PBEsol, on the same structures and by the same formula. Of those, 53 had a liner or residue, and 81 were drawn at random. It gave no result on 2 more. It hadn't finished 2 more. Our DFT code's whole resistance differed from SIESTA's by a median 1.9%, and by at most 17%.", "adhesion": "Works of adhesion missed our lab check, on 12 similar pairs, nearly all with Cu. Clean cells at 0 K differed from the measurements, most of which were made hot, by 99% of their size on average (10 too high).", "our_tests_of_these_stacks": "In 12 stacks, longer leads with refined k-points moved the resistance by under 4%, but by 9% through graphene. In eight, denser k-points moved the work by under 1%. Relaxing 4 Å more of each lead moved the work by up to 3%, and the resistance by up to 4% in six joins and by 5, 9 and 21% through three crystalline films. In 11 such stacks drawn at random, a search of twice the effort from another seed found a form over 0.01 J/m² lower once, by 0.08 J/m². The match matters more: Mo(001) | TiN(001) | Mo(001) had about three times the resistance and twice the adhesion with Mo[100] along TiN[110], atom for atom, as with their cube axes aligned, at 8:9 cells.", "limits": "The film has no vacancies or grain boundaries, and its atoms are at rest, so it lacks a real film's own resistivity, and its resistance needn't rise with its thickness. A real liner is often amorphous, off its formula or oxidised. A small repeat has no widely spaced misfit dislocations, and fixes the crystals' orientation and strain."}, "layers_in_r²SCAN": {"lower Cu": {"crystal": "fcc", "surface_cells": 13, "principal_strains_in_the_plane_percent": [1.3, 1.3], "strain_along_the_normal_percent": -1.9}, "TiN": {"crystal": "rock salt", "surface_cells": 10, "principal_strains_in_the_plane_percent": [-2.4, -2.4], "height_from_its_lowest_atom_to_its_highest_A": 6.47, "mean_and_largest_distance_of_an_atom_from_its_crystal's_site_A": [0.02, 0.06], "least_angle_between_its_closest_rows_of_metal_atoms_and_those_of_the_crystal_below_deg": 15}, "upper Cu": {"crystal": "fcc", "surface_cells": 13, "principal_strains_in_the_plane_percent": [1.3, 1.3], "strain_along_the_normal_percent": -1.9, "least_angle_between_its_closest_rows_of_metal_atoms_and_those_of_the_crystal_below_deg": 15}, "atoms_added_to_the_lower_and_the_upper_lead's_perfect_face": [0, 0]}, "resistance": {"by_method": {"r²SCAN": {"specific_resistance_fOhm_m2": 2.15, "conductance_per_fOhm_m2": 0.3272, "perfect_crystal's_ballistic_conductance_per_fOhm_m2": 1.1, "percent_of_channels_reflected": 70.3, "change_in_the_resistance_on_every_other_k_point_percent": -1.8}, "PBEsol": {"specific_resistance_fOhm_m2": 2.08, "conductance_per_fOhm_m2": 0.335, "perfect_crystal's_ballistic_conductance_per_fOhm_m2": 1.1, "percent_of_channels_reflected": 69.7, "change_in_the_resistance_on_every_other_k_point_percent": 0.1}, "LAK": {"specific_resistance_fOhm_m2": 2.21, "conductance_per_fOhm_m2": 0.3208, "perfect_crystal's_ballistic_conductance_per_fOhm_m2": 1.1, "percent_of_channels_reflected": 70.9, "change_in_the_resistance_on_every_other_k_point_percent": -2.3}}, "range_across_methods_as_percent_of_their_mean": 6.0, "what_it_adds_to_a_via_of_10_by_10_nm_in_r²SCAN_ohm": 21.5}, "adhesion": {"TiN | upper Cu": {"work_of_adhesion_J_m2": {"r²SCAN": 1.29, "PBEsol": 1.42, "RPBE": 0.69}, "work_functions_of_the_parted_faces_in_r²SCAN_eV": {"lower half": 2.71, "upper half": 4.51}}}, "other_low_forms": [{"r²SCAN_energy_over_the_given_form_J_m2": 0.008, "r²SCAN_specific_resistance_fOhm_m2": 2.35}], "with_copper_for_comparison": {"Cu(111) | 4 atomic planes of TiN(001) | Cu(111)": {"specific_resistance_fOhm_m2": {"r²SCAN": 2.28, "PBEsol": 2.24, "LAK": 2.31}, "work_of_adhesion_J_m2": {"r²SCAN": 1.35, "PBEsol": 1.46, "RPBE": 0.74}}}, "bonds_and_charges_in_r²SCAN": {"lower Cu | TiN": {"spacing_of_the_two_first_layers_A": 2.24, "their_ranges_of_heights_A": [0.61, 0.08], "pairs_of_the_two_materials": {"Cu-N": {"shortest_A": 2.05, "within_2.44_A": {"per_nm2": 10.6, "mean_A": 2.09}}, "Cu-Ti": {"shortest_A": 2.64, "within_3.32_A": {"per_nm2": 46.9, "mean_A": 2.91}}}, "atoms_at_the_interface": {"lower Cu": {"Cu": {"atoms": 13, "mean_bader_charge_e": -0.05}}, "TiN": {"Ti": {"atoms": 10, "mean_bader_charge_e": 1.8}, "N": {"atoms": 10, "mean_bader_charge_e": -1.74}}}}, "TiN | upper Cu": {"spacing_of_the_two_first_layers_A": 2.24, "their_ranges_of_heights_A": [0.08, 0.61], "pairs_of_the_two_materials": {"N-Cu": {"shortest_A": 2.05, "within_2.44_A": {"per_nm2": 10.6, "mean_A": 2.08}}, "Ti-Cu": {"shortest_A": 2.64, "within_3.32_A": {"per_nm2": 46.9, "mean_A": 2.91}}}, "atoms_at_the_interface": {"TiN": {"Ti": {"atoms": 10, "mean_bader_charge_e": 1.8}, "N": {"atoms": 10, "mean_bader_charge_e": -1.74}}, "upper Cu": {"Cu": {"atoms": 13, "mean_bader_charge_e": -0.05}}}}, "the leads' deeper relaxed planes": {"lower Cu": {"Cu": {"atoms": 39, "mean_bader_charge_e": 0.0}}, "upper Cu": {"Cu": {"atoms": 39, "mean_bader_charge_e": 0.0}}}, "net_bader_charge_e_per_nm2": {"lower Cu": -0.7, "TiN": 1.4, "upper Cu": -0.7}}, "structure": {"about": "The relaxed slab. Its first 39 atoms and its next 39 are perfect crystal, which the lower and the upper lead continue.", "cell_A": [[9.2319, 0.0, 0.0], [0.0, 9.2319, 0.0], [0.0, 0.0, 46.0]], "atoms_A": [["Cu", 1.775, 8.877, 10.009], ["Cu", 3.196, 6.746, 10.009], ["Cu", 4.616, 4.616, 10.009], ["Cu", 6.036, 2.486, 10.009], ["Cu", 7.457, 0.355, 10.009], ["Cu", 8.877, 7.457, 10.009], ["Cu", 1.065, 5.326, 10.009], ["Cu", 2.486, 3.196, 10.009], ["Cu", 3.906, 1.065, 10.009], ["Cu", 5.326, 8.167, 10.009], ["Cu", 6.746, 6.036, 10.009], ["Cu", 8.167, 3.906, 10.009], ["Cu", 0.355, 1.775, 10.009], ["Cu", 2.13, 1.42, 8.255], ["Cu", 3.551, 8.522, 8.255], ["Cu", 4.971, 6.391, 8.255], ["Cu", 6.391, 4.261, 8.255], ["Cu", 7.812, 2.13, 8.255], ["Cu", 0.0, 0.0, 8.255], ["Cu", 1.42, 7.101, 8.255], ["Cu", 2.841, 4.971, 8.255], ["Cu", 4.261, 2.841, 8.255], ["Cu", 5.681, 0.71, 8.255], ["Cu", 7.101, 7.812, 8.255], ["Cu", 8.522, 5.681, 8.255], ["Cu", 0.71, 3.551, 8.255], ["Cu", 2.486, 3.196, 6.5], ["Cu", 3.906, 1.065, 6.5], ["Cu", 5.326, 8.167, 6.5], ["Cu", 6.746, 6.036, 6.5], ["Cu", 8.167, 3.906, 6.5], ["Cu", 0.355, 1.775, 6.5], ["Cu", 1.775, 8.877, 6.5], ["Cu", 3.196, 6.746, 6.5], ["Cu", 4.616, 4.616, 6.5], ["Cu", 6.036, 2.486, 6.5], ["Cu", 7.457, 0.355, 6.5], ["Cu", 8.877, 7.457, 6.5], ["Cu", 1.065, 5.326, 6.5], ["Cu", 7.822, 6.737, 35.163], ["Cu", 0.01, 4.606, 35.163], ["Cu", 1.431, 2.476, 35.163], ["Cu", 2.851, 0.345, 35.163], ["Cu", 4.271, 7.447, 35.163], ["Cu", 5.691, 5.316, 35.163], ["Cu", 7.112, 3.186, 35.163], ["Cu", 8.532, 1.056, 35.163], ["Cu", 0.72, 8.157, 35.163], ["Cu", 2.141, 6.027, 35.163], ["Cu", 3.561, 3.896, 35.163], ["Cu", 4.981, 1.766, 35.163], ["Cu", 6.402, 8.867, 35.163], ["Cu", 7.467, 4.961, 36.918], ["Cu", 8.887, 2.831, 36.918], ["Cu", 1.075, 0.7, 36.918], ["Cu", 2.496, 7.802, 36.918], ["Cu", 3.916, 5.671, 36.918], ["Cu", 5.336, 3.541, 36.918], ["Cu", 6.757, 1.411, 36.918], ["Cu", 8.177, 8.512, 36.918], ["Cu", 0.365, 6.382, 36.918], ["Cu", 1.786, 4.251, 36.918], ["Cu", 3.206, 2.121, 36.918], ["Cu", 4.626, 9.222, 36.918], ["Cu", 6.046, 7.092, 36.918], ["Cu", 7.112, 3.186, 38.673], ["Cu", 8.532, 1.056, 38.673], ["Cu", 0.72, 8.157, 38.673], ["Cu", 2.141, 6.027, 38.673], ["Cu", 3.561, 3.896, 38.673], ["Cu", 4.981, 1.766, 38.673], ["Cu", 6.402, 8.867, 38.673], ["Cu", 7.822, 6.737, 38.673], ["Cu", 0.01, 4.606, 38.673], ["Cu", 1.431, 2.476, 38.673], ["Cu", 2.851, 0.345, 38.673], ["Cu", 4.271, 7.447, 38.673], ["Cu", 5.691, 5.316, 38.673], ["Cu", 0.155, 1.911, 16.741], ["Cu", 1.919, 0.376, 17.294], ["Cu", 2.819, 7.142, 17.346], ["Cu", 3.905, 4.738, 17.289], ["Cu", 6.779, 2.352, 17.291], ["Cu", 7.861, 9.187, 17.348], ["Cu", 8.764, 6.736, 17.289], ["Cu", 1.282, 5.186, 16.747], ["Cu", 2.353, 2.987, 16.746], ["Cu", 4.32, 1.462, 17.348], ["Cu", 5.339, 8.17, 17.331], ["Cu", 6.365, 5.653, 17.343], ["Cu", 8.315, 4.112, 16.745], ["Cu", 0.716, 3.551, 14.985], ["Cu", 2.096, 1.359, 15.105], ["Cu", 3.585, 8.66, 15.546], ["Cu", 4.841, 6.419, 15.546], ["Cu", 6.312, 4.274, 15.34], ["Cu", 7.757, 2.168, 15.103], ["Cu", 9.222, 9.149, 15.334], ["Cu", 1.443, 7.183, 15.338], ["Cu", 2.907, 4.934, 15.107], ["Cu", 4.344, 2.822, 15.332], ["Cu", 5.824, 0.686, 15.542], ["Cu", 7.082, 7.678, 15.544], ["Cu", 8.563, 5.743, 15.108], ["Cu", 1.109, 5.406, 13.455], ["Cu", 2.566, 3.156, 13.452], ["Cu", 3.977, 1.018, 13.575], ["Cu", 5.33, 8.167, 13.689], ["Cu", 6.681, 6.082, 13.578], ["Cu", 8.091, 3.947, 13.454], ["Cu", 0.318, 1.697, 13.452], ["Cu", 1.793, 8.832, 13.503], ["Cu", 3.246, 6.816, 13.578], ["Cu", 4.664, 4.632, 13.504], ["Cu", 5.995, 2.469, 13.503], ["Cu", 7.414, 0.286, 13.576], ["Cu", 8.865, 7.499, 13.504], ["Cu", 1.442, 7.119, 11.743], ["Cu", 2.868, 4.989, 11.77], ["Cu", 4.281, 2.821, 11.744], ["Cu", 5.685, 0.679, 11.779], ["Cu", 7.073, 7.809, 11.78], ["Cu", 8.506, 5.708, 11.771], ["Cu", 0.712, 3.552, 11.783], ["Cu", 2.149, 1.394, 11.77], ["Cu", 3.583, 8.523, 11.78], ["Cu", 4.971, 6.422, 11.78], ["Cu", 6.375, 4.281, 11.744], ["Cu", 7.787, 2.113, 11.77], ["Cu", 9.213, 9.213, 11.743], ["Ti", 4.449, 6.322, 19.419], ["Ti", 1.66, 5.379, 19.354], ["Ti", 8.136, 4.481, 19.35], ["Ti", 5.348, 3.552, 19.396], ["Ti", 2.559, 2.622, 19.352], ["Ti", 9.034, 1.723, 19.352], ["Ti", 6.244, 0.781, 19.421], ["Ti", 3.501, 9.063, 19.421], ["Ti", 0.73, 8.167, 19.396], ["Ti", 7.191, 7.271, 19.422], ["N", 2.583, 7.226, 19.386], ["N", 9.042, 6.339, 19.362], ["N", 6.288, 5.404, 19.381], ["N", 3.519, 4.473, 19.359], ["N", 0.731, 3.551, 19.433], ["N", 7.174, 2.63, 19.359], ["N", 4.405, 1.699, 19.383], ["N", 1.651, 0.763, 19.362], ["N", 8.11, 9.108, 19.387], ["N", 5.346, 8.168, 19.384], ["Ti", 2.58, 7.233, 21.517], ["Ti", 9.044, 6.313, 21.506], ["Ti", 6.281, 5.396, 21.51], ["Ti", 3.499, 4.47, 21.501], ["Ti", 0.731, 3.551, 21.522], ["Ti", 7.197, 2.633, 21.5], ["Ti", 4.414, 1.707, 21.51], ["Ti", 1.65, 0.789, 21.507], ["Ti", 8.114, 9.102, 21.517], ["Ti", 5.347, 8.167, 21.53], ["N", 0.731, 8.167, 21.481], ["N", 7.199, 7.246, 21.504], ["N", 4.429, 6.315, 21.504], ["N", 1.657, 5.394, 21.49], ["N", 8.119, 4.475, 21.49], ["N", 5.347, 3.551, 21.475], ["N", 2.576, 2.628, 21.49], ["N", 9.037, 1.708, 21.49], ["N", 6.265, 0.788, 21.505], ["N", 3.496, 9.089, 21.504], ["Ti", 0.732, 8.167, 23.643], ["Ti", 7.197, 7.232, 23.656], ["Ti", 4.429, 6.313, 23.666], ["Ti", 1.665, 5.395, 23.663], ["Ti", 8.115, 4.469, 23.672], ["Ti", 5.348, 3.551, 23.651], ["Ti", 2.581, 2.633, 23.672], ["Ti", 9.03, 1.707, 23.663], ["Ti", 6.266, 0.789, 23.666], ["Ti", 3.498, 9.101, 23.656], ["N", 8.112, 9.088, 23.668], ["N", 5.347, 8.167, 23.692], ["N", 2.583, 7.246, 23.669], ["N", 9.045, 6.315, 23.668], ["N", 6.273, 5.394, 23.682], ["N", 3.503, 4.474, 23.682], ["N", 0.732, 3.551, 23.697], ["N", 7.192, 2.628, 23.682], ["N", 4.422, 1.708, 23.683], ["N", 1.65, 0.787, 23.667], ["Ti", 8.118, 9.063, 25.751], ["Ti", 5.347, 8.167, 25.777], ["Ti", 2.577, 7.27, 25.751], ["Ti", 9.066, 6.321, 25.754], ["Ti", 6.277, 5.379, 25.819], ["Ti", 3.52, 4.481, 25.822], ["Ti", 0.732, 3.551, 25.776], ["Ti", 7.175, 2.622, 25.821], ["Ti", 4.418, 1.723, 25.821], ["Ti", 1.629, 0.78, 25.752], ["N", 6.268, 0.763, 25.811], ["N", 3.495, 9.108, 25.786], ["N", 0.731, 8.167, 25.789], ["N", 7.2, 7.225, 25.786], ["N", 4.426, 6.339, 25.81], ["N", 1.673, 5.403, 25.791], ["N", 8.136, 4.472, 25.814], ["N", 5.348, 3.551, 25.739], ["N", 2.559, 2.629, 25.814], ["N", 9.022, 1.698, 25.789], ["Cu", 8.523, 4.738, 27.882], ["Cu", 2.165, 2.351, 27.882], ["Cu", 3.247, 9.185, 27.825], ["Cu", 4.154, 6.732, 27.883], ["Cu", 5.905, 5.181, 28.426], ["Cu", 6.976, 2.981, 28.428], ["Cu", 8.939, 1.456, 27.825], ["Cu", 0.726, 8.165, 27.841], ["Cu", 1.754, 5.647, 27.83], ["Cu", 3.706, 4.107, 28.427], ["Cu", 4.777, 1.906, 28.43], ["Cu", 6.541, 0.371, 27.879], ["Cu", 7.436, 7.141, 27.825], ["Cu", 8.968, 2.816, 29.84], ["Cu", 1.214, 0.679, 29.63], ["Cu", 2.472, 7.67, 29.627], ["Cu", 3.955, 5.736, 30.064], ["Cu", 5.339, 3.544, 30.187], ["Cu", 6.72, 1.352, 30.068], ["Cu", 8.207, 8.653, 29.628], ["Cu", 0.231, 6.412, 29.627], ["Cu", 1.705, 4.268, 29.833], ["Cu", 3.148, 2.161, 30.068], ["Cu", 4.614, 9.14, 29.836], ["Cu", 6.067, 7.175, 29.837], ["Cu", 7.531, 4.926, 30.067], ["Cu", 8.601, 1.011, 31.598], ["Cu", 0.722, 8.159, 31.483], ["Cu", 2.074, 6.074, 31.594], ["Cu", 3.484, 3.939, 31.719], ["Cu", 4.942, 1.689, 31.719], ["Cu", 6.418, 8.824, 31.669], ["Cu", 7.871, 6.808, 31.596], ["Cu", 0.056, 4.624, 31.669], ["Cu", 1.388, 2.461, 31.669], ["Cu", 2.806, 0.277, 31.596], ["Cu", 4.258, 7.492, 31.669], ["Cu", 5.733, 5.397, 31.719], ["Cu", 7.191, 3.148, 31.721], ["Cu", 8.208, 8.514, 33.393], ["Cu", 0.365, 6.413, 33.393], ["Cu", 1.768, 4.272, 33.428], ["Cu", 3.181, 2.104, 33.402], ["Cu", 4.607, 9.205, 33.429], ["Cu", 6.067, 7.111, 33.43], ["Cu", 7.494, 4.98, 33.403], ["Cu", 8.906, 2.812, 33.429], ["Cu", 1.078, 0.67, 33.393], ["Cu", 2.466, 7.801, 33.392], ["Cu", 3.9, 5.699, 33.402], ["Cu", 5.337, 3.542, 33.39], ["Cu", 6.774, 1.385, 33.403]]}, "run_times": ["r²SCAN relaxation of a bulk crystal, in our DFT code (1 atoms): 7 s on 16 vCPUs (AMD EPYC).", "r²SCAN relaxation of a bulk crystal, in our DFT code (2 atoms): 6 s on 8 vCPUs (AMD EPYC).", "r²SCAN relaxation of the bulk crystals on their common plane lattice, in our DFT code (1 atoms): 26 s on 16 vCPUs (AMD EPYC).", "search for the stack's forms with the learned potentials PET-MAD-XS and PET-MAD, 2 runs (262 atoms): 1,091 to 2,038 s each on 16 vCPUs (Intel Xeon).", "r²SCAN relaxation of the stack, in our DFT code, 7 runs (261 to 263 atoms): 38 to 56 s each on one H100.", "r²SCAN single point of a strained bulk crystal, in our DFT code (1 atoms): 22 s on 16 vCPUs (AMD EPYC).", "r²SCAN single point, in our DFT code, 4 runs (91 to 262 atoms): 48 to 174 s each on one H100.", "r²SCAN relaxation of one of the parted halves, in our DFT code (171 atoms): 37 s on one H100.", "PBEsol relaxation of a bulk crystal, in our DFT code (1 atoms): 15 s on 16 vCPUs (Intel Xeon).", "PBEsol single point, in our DFT code, 3 runs (91 to 262 atoms): 34 to 122 s each on one H100.", "RPBE relaxation of a bulk crystal, in our DFT code (1 atoms): 10 s on 16 vCPUs (AMD EPYC).", "RPBE single point, in our DFT code, 3 runs (91 to 262 atoms): 37 to 124 s each on one H100.", "r²SCAN relaxation of one of the parted halves, in our DFT code (91 atoms): 482 s on 16 vCPUs (Intel Xeon).", "r²SCAN single point, in our DFT code, in which at least one calculation stopped for want of memory: 1,339 s on 16 vCPUs (Intel Xeon).", "PBEsol single point, in our DFT code, in which at least one calculation stopped for want of memory: 437 s on 16 vCPUs (AMD EPYC).", "RPBE single point, in our DFT code, in which at least one calculation stopped for want of memory: 451 s on 16 vCPUs (AMD EPYC).", "r²SCAN transmission in our DFT code, 2 runs (418 atoms): 200 to 208 s each on one H100.", "PBEsol transmission in our DFT code (418 atoms): 191 s on one H100.", "LAK transmission in our DFT code (418 atoms): 389 s on one H100."]}